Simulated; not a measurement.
{"formula": "GeSb2Te4", "space_group": "R3m", "property": "point defect", "of": {"defect": "interstitial Ge"}, "method": {"name": "HSE06 supercell at one k-point, with the atoms held where r²SCAN+rVV10 left them after a search in PBEsol, and corrected for its size", "program": "VASP 6.6.1, with our DFT code for the band gap and the permittivities, and pydefect 0.10.1 for the correction", "known_error": "This sort of defect wasn't checked systematically, but donors' levels deeper than 0.1 eV were 0.3 eV from measured ones on average, and anion vacancies' 0.5 eV."}, "notes": ["Only its likeliest places were calculated, so a lower one may have been missed. Only the nearest neighbours are listed, so longer bonds may be left out.", "A shallow level's depth isn't the hybrid's own, since the model takes its mass and permittivity from the study in r²SCAN.", "The remaining notes are on the crystal's structure and ground state.", "Without spin–orbit coupling, a narrow gap in r²SCAN+rVV10 of a compound of Sb, Te, Hg or Tl can be too wide as well as too narrow.", "With spin–orbit coupling a gap in r²SCAN+rVV10 is usually too narrow, so it needn't be nearer the real one than the gap without."], "caution": "Some of these results are doubtful; see the notes after them.", "values": {"host_band_gap_eV": 0.4, "stable_charges": [2, 1, 0], "transition_levels": [{"charges": "+2/+1", "above_valence_band_eV": 0.4, "below_conduction_band_eV": 0.0, "kind": "shallow donor"}, {"charges": "+1/0", "above_valence_band_eV": 0.4, "below_conduction_band_eV": 0.0, "kind": "shallow donor"}]}, "structure": {"cell": {"a": 4.243, "c": 41.948}, "sites": [["Ge", "3a", 0, 0, 0], ["Sb", "3a", 0, 0, 0.1452], ["Sb", "3a", 0, 0, 0.5739], ["Te", "3a", 0, 0, 0.2821], ["Te", "3a", 0, 0, 0.4379], ["Te", "3a", 0, 0, 0.7], ["Te", "3a", 0, 0, 0.8603]], "relaxed_in": "r²SCAN+rVV10", "starting_structure": "a calculated one from the Materials Project"}, "ground_state": {"method": "r²SCAN+rVV10", "program": "our DFT code", "energy_above_hull_meV_per_atom": 15, "magnetic_order": "none"}, "notes_on_the_results": {"notes": ["Charges from +4 to −2 were calculated, in a supercell of 49 atoms whose images lie 11.2 Å apart. There, at one mean-value k-point, away from Γ, VASP relaxed 28 defect structures with PBEsol, and then, with r²SCAN+rVV10, the best at each charge that the defect held. A relaxation stops, often at its first step in the second functional, once it is predicted to gain under 4 meV more in the first or 8 meV in the second, and that gain is counted. One that runs out of steps may have up to 50 meV left. The size correction (after Kumagai and Oba) uses a static permittivity of 34 to 156 by axis, from our DFT code's perturbation theory with r²SCAN. That functional gives this crystal a direct gap of only 0.25 eV, so the permittivity is a rough one, from a coarse k-mesh that avoids the points of high symmetry.", "VASP then ran HSE06 on six of the defect's structures and on the perfect cell, with the atoms held. Those are the states that were stable in r²SCAN or might become so, and the hybrid hasn't tested any other charge. The valence-band top is the perfect cell's highest level, moved by r²SCAN's step from its k-point to the true top, and the gap of 0.4 eV is HSE06's by our DFT code. Spin–orbit coupling is left out, and may narrow that gap by up to a few tenths of an eV.", "As the Fermi level rises through the gap, the defect's charge goes from +2 to +1, then 0. (+2/+1) is shallow: no deeper state of its electron was found, and a hydrogen-like model with a calculated band mass of 0.61 free-electron masses binds it by under 0.01 eV. (+1/0) is shallow: no deeper state of its electron was found, and a hydrogen-like model with a calculated band mass of 0.61 free-electron masses binds it by under 0.01 eV. No negative state was found to be stable in the gap (though the crossing (+2/−2) lies only 0.01 eV inside the conduction band).", "Counting from the valence-band top, the study from r²SCAN+rVV10's energies, in the same gap, has (+2/−2) at 0.30 eV.", "At a charge of +2, it has 6 Te at 2.88 to 2.99 Å, 1 Ge at 3.10 Å and 1 Sb at 3.50 Å.", "The remaining notes are on the crystal's structure and ground state.", "Another structure of this formula, one from Alexandria in space group R-3m, lies 7 meV per atom below the crystal."]}, "run_times": {"this_property": ["Our DFT code, r²SCAN single point, 2 runs (7 atoms): 5 s (49 k-points) and 8 s (196 k-points) on 4 vCPUs (AMD EPYC 9R45).", "Our DFT code, r²SCAN single point with band energies, 4 runs (7 atoms): from 6 s (121 k-points, bands at 3 k-points) to 14 s (121 k-points, bands at 88 k-points) on 4 vCPUs, summing to 39 s.", "Our DFT code, HSE06 single point with band energies, 2 runs (7 atoms, 100 k-points, bands at 3 k-points): 74 to 80 s each on 16 vCPUs (AMD EPYC).", "Our DFT code, r²SCAN DFPT permittivity and Born charges with their ground state (7 atoms, 49 k-points): 4.8 min on 4 vCPUs (Intel Xeon 6975P-C).", "Our DFT code, r²SCAN DFPT Γ-point phonons with their ground state (7 atoms, 49 k-points): 14 min on 4 vCPUs (AMD EPYC 9R45).", "pydefect, finite-size charge corrections, 34 runs: 2 to 4 s each on 4 vCPUs, summing to 88 s.", "Its runs, timed or not, include those on the perfect crystal, and the semilocal search for the defect's structures."]}}